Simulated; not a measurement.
{"title": "Oxidant's insertion, on α-cristobalite SiO₂(101) with 4.9 single silanols per nm²: first InMe₃ binds at O–H and loses Me as CH₄; and in this step N₂O puts one oxygen into the grafted atom's bond to Me", "sort": "oxidant's insertion", "process": "Steps of this sort occur in a co-reactant's half-cycle of atomic layer deposition. These molecules and this surface are one of many combinations that were calculated for comparison, and need not be a working process.", "equation": "O–InMe₂* + N₂O → O–InMe(OMe)* + N₂", "notation": "A star marks what is bound to the surface. The atoms before a grafted atom count the surface's hydrogens that its ligands have taken, and it may be bonded to more. Me is methyl.", "surface": "α-cristobalite SiO₂(101) with 4.9 single silanols per nm², carrying the product of O–H* + InMe₃ → O–InMe₂* + CH₄. Its In atom is bonded to one O and one OH of the face's own", "molecules": ["InMe₃, trimethylindium (TMIn)", "N₂O, nitrous oxide"], "series": [{"series": "on several surfaces: first InMe₃ binds at X–H and loses Me as CH₄; and in this step N₂O puts one oxygen into the grafted atom's bond to Me", "what_changes": "the surface", "here": "α-cristobalite SiO₂(101) with 4.9 single silanols per nm²"}, {"series": "on α-cristobalite SiO₂(101) with 4.9 single silanols per nm²: first MMe₃ binds at O–H and loses Me as CH₄; and in this step N₂O puts one oxygen into the grafted atom's bond to Me", "what_changes": "the central atom M", "here": "In"}, {"series": "on α-cristobalite SiO₂(101) with 4.9 single silanols per nm²: first InMe₃ binds at O–H and loses Me as CH₄; and in this step a molecule puts one oxygen into the grafted atom's bond to Me", "what_changes": "the molecule", "here": "N₂O"}], "method": {"slab": "The slab was cut from the bulk crystal, with two sheets of tetrahedra. Its lowest layers are held at the bulk's places, and their cut bonds are capped with H. Its top was annealed with the learned potential PET-MAD-S 1.6, and r²SCAN+rVV10 then chose among several forms. The cell has r²SCAN+rVV10's own lattice constants. For this record DFT relaxed all but the 40 held atoms of the slab's 120 (InSi₃₂C₂H₂₁O₆₄), in a periodic cell of 12.86 by 12.86 Å at 99° (1.63 nm²) that is 25 Å high. Any DFT that went into making the slab beforehand, as for its lattice constants, was done in our DFT code, another plane-wave PAW code.", "dft": "Plane-wave PAW DFT in VASP 6.6.1, with a cutoff of 500 eV, the Γ point alone, Gaussian smearing of 0.01 eV and a dipole correction. Each gas is one molecule in a box, at the same cutoff. The PAW datasets are VASP's C_GW_new, H_GW, In_d, N_GW_new, O_GW_new and Si, whose projectors are applied in real space on slabs. Structures were converged on r²SCAN+rVV10's own forces, to 0.03 eV/Å unless a doubt says otherwise, by our optimiser, in which a learned potential only chooses the next point. Each energy is then a single point from a fresh start, with its total moment held at a whole number. Where a closed shell on a slab had orbitals that polarise easily, or a narrow gap, a start with opposed moments was tried too, and a triplet if that won, if the gap was narrow or, in r²SCAN+rVV10, if one atom had filled and empty levels close together. A molecule with a small gap was tried at other total moments. Other methods began from r²SCAN+rVV10's moments, and on a slab kept an open shell's total. The lowest state is given, and that search can miss a lower one. The values in HSE06-D3(BJ), rev-vdW-DF2 and RPBE are such single points on r²SCAN+rVV10's structures, and not those methods' own minima or saddles. RPBE has no dispersion term, so can put a state that dispersion binds, as it does a large adsorbed molecule, far too high. Short launches in RPBE start each run, seed its spins, and print the charges of r²SCAN+rVV10's orbitals, which they then hold still. Their energies and forces, of which VASP can warn, aren't used.", "search": "Paths were searched with the potential PET-MAD (PET-MAD-S 1.6, learned from r²SCAN without spin), with D3(BJ) added. From 2 choices of reacting atoms it relaxed 320 poses with the bonds half made, tried to climb from 35 of them to saddles, and drove the bonds from 20 other starts, and found 23 paths, repeats included. A second learned potential made 172 further searches for saddles and relaxed 200 poses of the adsorbed gas. 8 of the lowest paths were then tried in DFT. The record gives one that runs downhill from the gas if there is one, and otherwise the lowest, preferring those without side reactions. Each saddle has a negative curvature in DFT, and was followed down on both sides. A lower path, or another reaction altogether, may exist. Any barrier between the gas and the path's start wasn't searched for in DFT.", "zero_point_terms": "They are harmonic, from the vibrations of 15 atoms at and around the reacting bonds, with all the others held. Each is for r²SCAN+rVV10's own states, and needn't suit a method whose value is between others. DFT's are from central differences of 0.03 Å, which soften the turning of an X–H, so that a free H₂'s or HF's reads up to about 200i cm⁻¹. "}, "known_errors": ["This sort of step hasn't been checked against measurements. Where 17 of our saddles' energies from the gas were set against experiments, mostly for small molecules on silicon and metals, r²SCAN+rVV10 was off by 0.38 eV on average (70% of their mean size), and too low in 16. On the same structures the error was 0.30 eV (55%) in rev-vdW-DF2, 0.28 eV (51%) in RPBE. These checks, and any counts of repeated searches, are from calculations in our DFT code, another code. On our DFT code's structures for 81 cases, VASP's barriers and energies differed from that code's by a mean 0.016 eV in r²SCAN+rVV10 (1.4% of their mean size), by 0.009 eV or less in HSE06-D3(BJ) and RPBE (under 1%), and by 0.031 eV in rev-vdW-DF2 (3%). In the 38 quickest of 64 cases that were repeated whole, r²SCAN+rVV10's values differed by a median 0.013 eV (1%). But three of those searches ended with another path or site, and had values up to fourfold, or 1.5 eV, apart.", "In 97 random steps of this kind, searched with one potential, a second search with twice the tries found a path more than 0.1 eV lower, or one with no barrier, in 16, where barriers averaged 0.9 eV. Three slower ones hadn't ended, and neither search can find a mechanism that wasn't among its routes.", "In our DFT code, a finer k-mesh moved barriers and reaction energies by under 0.01 eV on average (under 1%), and by 0.17 eV at most.", "Energies are electronic ones, extrapolated to no smearing, with no zero-point, thermal or entropy terms and no spin–orbit coupling. They hold for this slab and coverage, and the slab's size wasn't varied for this case."], "reacting_bonds": {"site_and_mechanism": "with the oxygen entering the bond", "bonds_to_form": ["In112–O123", "C113–O123"], "bonds_to_break": ["In112–C113", "O123–N122"]}, "outcome": "One saddle was found on the path.", "values": [{"quantity": "barrier", "definition": "The energy of the saddle less that of the path's start.", "eV": {"r²SCAN+rVV10": 2.02, "HSE06-D3(BJ)": 2.3, "rev-vdW-DF2": 1.89, "RPBE": 2.0}, "agreement": "The slab's 3 methods with dispersion span 0.41 eV, or 20% of r²SCAN+rVV10's value.", "zero_point_term_to_add_eV": {"r²SCAN+rVV10": -0.08}}, {"quantity": "saddle's energy from the gas", "definition": "The energy of the saddle less that of the reactants apart. It's negative where the saddle lies below the gas's level.", "eV": {"r²SCAN+rVV10": 1.73, "HSE06-D3(BJ)": 2.06, "rev-vdW-DF2": 1.68, "RPBE": 2.15}, "agreement": "The slab's 3 methods with dispersion agree on the sign, and span 0.38 eV, or 22% of r²SCAN+rVV10's value. RPBE, without dispersion, has the same sign as r²SCAN+rVV10.", "zero_point_term_to_add_eV": {"r²SCAN+rVV10": -0.07}}, {"quantity": "reverse barrier", "definition": "The energy of the saddle less that of the path's end.", "eV": {"r²SCAN+rVV10": 4.51, "HSE06-D3(BJ)": 4.94, "rev-vdW-DF2": 4.28, "RPBE": 4.41}, "agreement": "The slab's 3 methods with dispersion span 0.66 eV, or 15% of r²SCAN+rVV10's value.", "zero_point_term_to_add_eV": {"r²SCAN+rVV10": -0.08}}, {"quantity": "largest rise", "definition": "Each method's own largest rise from one state to a later one, between the reactants and the products, among the states that it calculated. In r²SCAN+rVV10 it's from the path's start to the saddle.", "eV": {"r²SCAN+rVV10": 2.02, "HSE06-D3(BJ)": 2.3, "rev-vdW-DF2": 1.89, "RPBE": 2.15}, "agreement": "The slab's 3 methods with dispersion span 0.41 eV, or 20% of r²SCAN+rVV10's value.", "zero_point_term_to_add_eV": {"r²SCAN+rVV10": -0.08}}, {"quantity": "adsorption energy", "definition": "The energy of the path's start less that of the reactants apart. It's negative where the gas binds, before it reacts. Only places near the reacting sites were searched.", "eV": {"r²SCAN+rVV10": -0.29, "HSE06-D3(BJ)": -0.24, "rev-vdW-DF2": -0.21, "RPBE": 0.15}, "agreement": "The slab's 3 methods with dispersion agree on the sign, and span 0.08 eV, or 28% of r²SCAN+rVV10's value. RPBE, without dispersion, has the opposite sign to r²SCAN+rVV10.", "zero_point_term_to_add_eV": {"r²SCAN+rVV10": 0.0}}, {"quantity": "reaction energy", "definition": "The energy of the products apart less that of the reactants apart. It's negative where the step releases energy. The surface after was relaxed from this path's end, and may not be in its lowest form.", "eV": {"r²SCAN+rVV10": -2.61, "HSE06-D3(BJ)": -2.71, "rev-vdW-DF2": -2.45, "RPBE": -2.3}, "agreement": "The slab's 3 methods with dispersion agree on the sign, and span 0.26 eV, or 10% of r²SCAN+rVV10's value. RPBE, without dispersion, has the same sign as r²SCAN+rVV10.", "zero_point_term_to_add_eV": {"r²SCAN+rVV10": -0.01}}, {"quantity": "reaction energy before anything leaves", "definition": "The energy of the path's end less that of the reactants apart.", "eV": {"r²SCAN+rVV10": -2.78, "HSE06-D3(BJ)": -2.88, "rev-vdW-DF2": -2.6, "RPBE": -2.26}, "agreement": "The slab's 3 methods with dispersion agree on the sign, and span 0.28 eV, or 10% of r²SCAN+rVV10's value. RPBE, without dispersion, has the same sign as r²SCAN+rVV10.", "zero_point_term_to_add_eV": {"r²SCAN+rVV10": 0.01}}, {"quantity": "desorption energy of what leaves", "definition": "The energy of the products apart less that of the path's end. It includes the surface's relaxation afterwards, and no barrier to it was searched for.", "eV": {"r²SCAN+rVV10": 0.17, "HSE06-D3(BJ)": 0.17, "rev-vdW-DF2": 0.15, "RPBE": -0.04}, "agreement": "The slab's 3 methods with dispersion agree on the sign, and span 0.02 eV, or 12% of r²SCAN+rVV10's value. RPBE, without dispersion, has the opposite sign to r²SCAN+rVV10.", "zero_point_term_to_add_eV": {"r²SCAN+rVV10": -0.02}}], "rate_constants": {"about": "log₁₀ of rates in s⁻¹ over one saddle at one site, by harmonic transition-state theory. Each takes its method's energies, and r²SCAN+rVV10's quantum vibrations of the atoms that the zero-point terms cover, with those under 50 cm⁻¹ raised to that. The spread is that of the methods with dispersion. It isn't the whole error, since tunnelling, other paths, anharmonic motion and the other atoms' entropy are left out. None is given where a barrier is too low for the theory, or from a molecule that the method binds by under 3kT. They haven't been checked against measurements, and aren't rates of growth or etching.", "tables": [{"of": "From the gas over the saddle. It's for a free site and an ideal gas at 1 Torr, and holds while adsorbed molecules mostly desorb again. None is given where they would mostly fill the site.", "rates": [{"celsius": 100, "log10_per_second": {"r²SCAN+rVV10": -20.2, "HSE06-D3(BJ)": -24.7, "rev-vdW-DF2": -19.5, "RPBE": -25.9}, "spread_in_decades": 5.2}, {"celsius": 200, "log10_per_second": {"r²SCAN+rVV10": -15.3, "HSE06-D3(BJ)": -18.8, "rev-vdW-DF2": -14.7, "RPBE": -19.8}, "spread_in_decades": 4.1}, {"celsius": 300, "log10_per_second": {"r²SCAN+rVV10": -12.0, "HSE06-D3(BJ)": -15.0, "rev-vdW-DF2": -11.6, "RPBE": -15.8}, "spread_in_decades": 3.4}, {"celsius": 400, "log10_per_second": {"r²SCAN+rVV10": -9.8, "HSE06-D3(BJ)": -12.2, "rev-vdW-DF2": -9.4, "RPBE": -12.9}, "spread_in_decades": 2.8}]}, {"of": "From the path's start over the saddle. The molecule can desorb instead, so this doesn't rank gases by how readily they react.", "rates": [{"celsius": 100, "log10_per_second": {"r²SCAN+rVV10": -14.6, "HSE06-D3(BJ)": -18.5, "rev-vdW-DF2": -12.9, "RPBE": null}, "spread_in_decades": 5.6}, {"celsius": 200, "log10_per_second": {"r²SCAN+rVV10": -9.0, "HSE06-D3(BJ)": -12.1, "rev-vdW-DF2": -7.6, "RPBE": null}, "spread_in_decades": 4.5}, {"celsius": 300, "log10_per_second": {"r²SCAN+rVV10": -5.4, "HSE06-D3(BJ)": -7.9, "rev-vdW-DF2": -4.2, "RPBE": null}, "spread_in_decades": 3.7}, {"celsius": 400, "log10_per_second": {"r²SCAN+rVV10": -2.8, "HSE06-D3(BJ)": -5.0, "rev-vdW-DF2": -1.8, "RPBE": null}, "spread_in_decades": 3.2}]}, {"of": "Backwards from the path's end over the saddle. The molecule can desorb instead, so this doesn't rank gases by how readily they react.", "rates": [{"celsius": 100, "log10_per_second": {"r²SCAN+rVV10": -48.9, "HSE06-D3(BJ)": -54.6, "rev-vdW-DF2": -45.7, "RPBE": null}, "spread_in_decades": 8.9}, {"celsius": 200, "log10_per_second": {"r²SCAN+rVV10": -36.2, "HSE06-D3(BJ)": -40.8, "rev-vdW-DF2": -33.7, "RPBE": null}, "spread_in_decades": 7.1}, {"celsius": 300, "log10_per_second": {"r²SCAN+rVV10": -28.0, "HSE06-D3(BJ)": -31.7, "rev-vdW-DF2": null, "RPBE": null}}]}]}, "notes": ["A separate search over sites and conformers found no product of this equation alone that lies more than 0.05 eV below this path's.", "HSE06-D3(BJ)'s exact exchange is on VASP's coarser grid (PRECFOCK = Fast). "], "states": {"about": "All of these are r²SCAN+rVV10's, unless a key names another method. An atom's number is its place in the cell, and a bonded neighbour is any atom within about 1.3 times the sum of the covalent radii, which at a saddle can be a mere contact. Energies count from the surface before the step, with any arriving gas far away. An imaginary wavenumber is from DFT's curvature along a direction that the optimiser's model gave, so its size is roughly a lower limit. Stiff vibrations are the harmonic ones above 1300 cm⁻¹, of the atoms around the reacting bonds alone. A slab's gap and edges are those of the whole thin slab at its k-points, surface states and underside included, so they aren't the material's own. Where a molecule has no bound empty level, its LUMO is a state of its box. The dipole is the whole cell's, and is positive where its positive end is on top. Bader's charges are from VASP's smooth valence density, in basins that critic2 found, and in tests lay up to 0.23 e from those of our DFT code (about 6% of Si's, and 10% of H's). ", "in_order": [{"state": "the surface before the step", "is": "a minimum", "lengths_Å": {"In112–C113": 2.14}, "bonded_neighbours_Å": {"In112": "O98 2.12, O104 2.44, C113 2.14, C117 2.14", "C113": "H116 1.09, H115 1.09, H114 1.09, In112 2.14"}, "bader_charges_e": {"In112": 1.4, "C113": -0.23}, "gap_eV": {"r²SCAN+rVV10": 5.19, "HSE06-D3(BJ)": 5.89}, "band_edges_from_the_vacuum_eV": {"r²SCAN+rVV10": {"highest_filled": -6.59, "lowest_empty": -1.4}, "HSE06-D3(BJ)": {"highest_filled": -7.14, "lowest_empty": -1.25}}, "dipole_e_Å": 0.17}, {"state": "the arriving gas", "is": "a molecule of N₂O", "lengths_Å": {"O123–N122": 1.18}, "stiff_vibrations_per_cm": [1355, 2382], "bonded_neighbours_Å": {"N122": "N121 1.13, O123 1.18", "O123": "N122 1.18"}, "bader_charges_e": {"N122": 0.11, "O123": -0.4}, "homo_lumo_gap_eV": {"r²SCAN+rVV10": 7.38, "HSE06-D3(BJ)": 8.59}}, {"state": "the path's start", "is": "a minimum", "energy_eV": -0.29, "lengths_Å": {"In112–O123": 2.84, "C113–O123": 3.49, "In112–C113": 2.14, "O123–N122": 1.19}, "bonded_neighbours_Å": {"In112": "O98 2.14, O104 2.44, C113 2.14, C117 2.14", "C113": "H116 1.09, H115 1.09, H114 1.09, In112 2.14", "N122": "N121 1.13, O123 1.19", "O123": "N122 1.19"}, "bader_charges_e": {"In112": 1.43, "C113": -0.3, "N122": 0.1, "O123": -0.44, "sum over the atoms from the gas": -0.01}, "gap_eV": {"r²SCAN+rVV10": 4.96, "HSE06-D3(BJ)": 5.86}, "dipole_e_Å": 0.17}, {"state": "the saddle", "is": "a saddle", "energy_eV": 1.73, "lengths_Å": {"In112–O123": 2.19, "C113–O123": 2.28, "In112–C113": 2.33, "O123–N122": 1.56}, "angles_deg": {"C113–In112–O123": 61, "N122–O123–In112": 116, "In112–C113–O123": 57, "N122–O123–C113": 171}, "imaginary_wavenumber_per_cm": 715, "bonded_neighbours_Å": {"In112": "O98 2.05, O123 2.19, O104 2.45, C117 2.14, C113 2.33", "C113": "H116 1.08, H114 1.09, H115 1.09, In112 2.33", "N122": "N121 1.12, O123 1.56", "O123": "N122 1.56, In112 2.19"}, "bader_charges_e": {"In112": 1.57, "C113": -0.2, "N122": -0.02, "O123": -0.56}, "gap_eV": {"r²SCAN+rVV10": 2.35, "HSE06-D3(BJ)": 3.13}, "dipole_e_Å": 0.22}, {"state": "the path's end", "is": "a minimum", "energy_eV": -2.78, "lengths_Å": {"In112–O123": 2.03, "C113–O123": 1.42, "In112–C113": 3.04, "O123–N122": 3.55}, "bonded_neighbours_Å": {"In112": "O98 2.02, O123 2.03, O104 2.37, C117 2.13", "C113": "H116 1.10, H115 1.10, H114 1.10, O123 1.42", "N122": "N121 1.10", "O123": "C113 1.42, In112 2.03"}, "bader_charges_e": {"In112": 1.65, "C113": 0.51, "N122": -0.09, "O123": -1.19}, "gap_eV": {"r²SCAN+rVV10": 4.85, "HSE06-D3(BJ)": 6.04}, "dipole_e_Å": 0.3}, {"state": "the surface after the step", "is": "a minimum", "lengths_Å": {"In112–O123": 2.03, "C113–O123": 1.42, "In112–C113": 3.04}, "bonded_neighbours_Å": {"In112": "O98 2.02, O123 2.03, O104 2.35, C117 2.13", "C113": "H116 1.10, H115 1.10, H114 1.10, O123 1.42", "O123": "C113 1.42, In112 2.03"}, "bader_charges_e": {"In112": 1.65, "C113": 0.56, "O123": -1.19}, "gap_eV": {"r²SCAN+rVV10": 4.93, "HSE06-D3(BJ)": 5.98}, "band_edges_from_the_vacuum_eV": {"r²SCAN+rVV10": {"highest_filled": -6.48, "lowest_empty": -1.55}, "HSE06-D3(BJ)": {"highest_filled": -7.32, "lowest_empty": -1.34}}, "dipole_e_Å": 0.28}, {"state": "the leaving gas", "is": "a molecule of N₂", "stiff_vibrations_per_cm": [2479], "bonded_neighbours_Å": {"N122": "N121 1.10"}, "bader_charges_e": {"N122": 0.0}, "homo_lumo_gap_eV": {"r²SCAN+rVV10": 9.08, "HSE06-D3(BJ)": 10.75}}]}, "structures": {"about": "Positions in Å of the reacting groups and the atoms that hold them, with the vacuum along +z. The slab is periodic in its plane, so two bonded atoms may be printed a cell apart. The minima and saddles are r²SCAN+rVV10's.", "the path's start": "O98 1.33 11.55 13.82; O104 4.74 11.38 14.09; In112 2.70 11.38 15.44; C113 3.07 13.38 16.11; H114 3.40 13.99 15.27; H115 3.85 13.37 16.87; H116 2.16 13.82 16.53; C117 2.80 9.30 15.94; N121 -1.72 11.62 15.29; N122 -0.81 11.58 15.95; O123 0.14 11.54 16.65", "the saddle": "O98 1.40 11.35 13.84; O104 4.77 11.41 14.09; In112 2.71 11.53 15.41; C113 3.52 13.68 15.78; H114 3.56 14.12 14.79; H115 4.48 13.25 16.09; H116 3.14 14.36 16.53; C117 3.16 9.71 16.45; N121 -0.94 12.05 15.68; N122 -0.16 12.69 16.16; O123 1.36 13.07 16.16", "the path's end": "O98 1.31 11.29 13.84; O104 4.75 11.47 14.11; In112 2.70 11.48 15.30; C113 3.77 14.29 15.74; H114 4.38 14.42 14.83; H115 4.41 13.86 16.52; H116 3.46 15.29 16.07; C117 3.22 9.93 16.65; N121 -1.44 11.79 15.79; N122 -0.41 11.78 16.17; O123 2.62 13.51 15.49"}, "run_times": ["search for the lowest product with the learned potential PET-MAD and D3(BJ), 2 runs (123 to 125 atoms): 471 to 727 s each on 16 vCPUs (AMD EPYC, Intel Xeon).", "first guesses at the step's saddles with the learned potential PET-MAD and D3(BJ), 2 runs (123 to 125 atoms): 348 to 452 s each on 16 vCPUs (Intel Xeon).", "relaxations with a learned potential, and not DFT, 3 runs (120 to 123 atoms): 27 to 51 s each on one shared H100.", "checks of the proposed structures with the learned potential PET-MAD and D3(BJ), 3 runs (123 to 125 atoms): 28 to 230 s each on 8 vCPUs (AMD EPYC, Intel Xeon).", "r²SCAN+rVV10 relaxation in VASP, with the learned potential PET-MAD choosing the steps (112 atoms): 765 s on 16 vCPUs (AMD EPYC).", "r²SCAN+rVV10 single point in VASP, after a rough start in RPBE, 18 runs (112 to 123 atoms): 227 to 948 s each on 32 vCPUs (AMD EPYC, Intel Xeon).", "r²SCAN+rVV10 relaxation of a molecule in VASP, with the learned potential PET-MAD choosing the steps, 3 runs (2 to 13 atoms): 86 to 1,842 s each on 8 vCPUs (AMD EPYC).", "r²SCAN+rVV10 single point of a molecule in VASP, after a rough start in RPBE, 3 runs (2 to 13 atoms): 96 to 201 s each on 8 vCPUs (AMD EPYC).", "r²SCAN+rVV10 relaxation in VASP, with the learned potential PET-MAD choosing the steps, 14 runs (120 to 123 atoms): 259 to 693 s each on 32 vCPUs (AMD EPYC, Intel Xeon).", "search for the step's paths with the learned potential PET-MAD and D3(BJ) (123 atoms): 4,363 s on 16 vCPUs (Intel Xeon).", "searches for saddles and their ends with a learned potential, and not DFT, 3 runs (123 atoms): 29 to 261 s each on one shared H100.", "turning groups about their bonds, with no energies: 2 s on 4 vCPUs (Intel Xeon).", "r²SCAN+rVV10 search for saddles and their ends in VASP, with the learned potential PET-MAD choosing the steps (123 atoms): 8,768 s on 32 vCPUs (AMD EPYC).", "rev-vdW-DF2 single point of a molecule in VASP, after a rough start in RPBE, 2 runs (2 to 3 atoms): 30 to 33 s each on 8 vCPUs (AMD EPYC, Intel Xeon).", "RPBE single point of a molecule in VASP, after a rough start in RPBE, 2 runs (2 to 3 atoms): 19 to 21 s each on 8 vCPUs (AMD EPYC, Intel Xeon).", "HSE06-D3(BJ) single point of a molecule in VASP, after a rough start in RPBE, 2 runs (2 to 3 atoms): 23 to 31 s each on 8 vCPUs (AMD EPYC).", "rev-vdW-DF2 single point in VASP, after a rough start in RPBE, 5 runs (120 to 123 atoms): 203 to 1,319 s each on 16 vCPUs (AMD EPYC, Intel Xeon).", "RPBE single point in VASP, after a rough start in RPBE, 5 runs (120 to 123 atoms): 165 to 446 s each on 16 vCPUs (AMD EPYC, Intel Xeon).", "HSE06-D3(BJ) single point in VASP, after a rough start in RPBE, 5 runs (120 to 123 atoms): 403 to 2,525 s each on 32 vCPUs (AMD EPYC, Intel Xeon).", "r²SCAN+rVV10 force constants by finite differences in VASP, 5 runs (120 to 123 atoms): 6,257 to 12,183 s each on 32 vCPUs (AMD EPYC, Intel Xeon).", "r²SCAN+rVV10 force constants by finite differences in VASP, 2 runs (2 to 3 atoms): 274 to 437 s each on 8 vCPUs (AMD EPYC, Intel Xeon)."]}